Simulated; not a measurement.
{"formula": "MgPt2Zn", "space_group": "I4/mmm", "property": "electric field gradients and quadrupole couplings", "method": {"name": "r²SCAN", "program": "dft", "known_error": "These runs use's own PAW data, which differ from the ground state's."}, "notes": ["The gradients are for atoms at rest. Vzz is the tensor's principal value of largest size. A coupling is the size of eQVzz/h, for the isotope's tabulated quadrupole moment Q (Stone, IAEA, INDC(NDS)-0833, 2021).", "Spin–orbit coupling is left out, which can move the gradients at and beside Pt. In our tests it moved some heavy elements' by next to nothing, and Bi's in Bi₂Se₃ by over half.", "We haven't compared a gradient at Pt with measurement, so the known error doesn't cover it."], "caution": "Some of these results are doubtful; see the notes after them.", "values": {"sites": {"Mg": {"Vzz_1e21_V_per_m2": -0.79, "asymmetry": 0.0, "isotope": "25Mg", "quadrupole_coupling_size_MHz": 3.8, "highest_NQR_line_MHz": 1.14}, "Pt": {"Vzz_1e21_V_per_m2": 22.0, "asymmetry": 0.0, "Vzz_axis": "along c"}, "Zn": {"Vzz_1e21_V_per_m2": -2.22, "asymmetry": 0.0, "isotope": "67Zn", "quadrupole_coupling_size_MHz": 6.55, "highest_NQR_line_MHz": 1.97}}}, "structure": {"cell": {"a": 4.085, "c": 7.062}, "sites": [["Mg", "2a", 0, 0, 0], ["Pt", "4d", 0, 0.5, 0.25], ["Zn", "2b", 0, 0, 0.5]], "relaxed_in": "r²SCAN", "starting_structure": "a calculated one from the Open Quantum Materials Database"}, "ground_state": {"method": "r²SCAN", "program": "dft", "energy_above_hull_meV_per_atom": 0, "magnetic_order": "none"}, "notes_on_the_results": {"notes": ["By Löwdin's projections in the DFT code, Pt's d orbitals hold 9.36 electrons, and dxy + dx²−y² − (dxz + dyz)/2 − dz² is −0.07, with z along the axis of Vzz. These counts move charge from anions to cations, so they compare only between sites with like neighbours, and to about 0.03 electron. A positive imbalance makes Vzz more positive, but uneven p orbitals, which aren't counted, often outweigh it.", "The gradient at Pt is what is left of large parts that cancel.", "At Mg and Zn, a coarser mesh of k-points may change the gradient by up to a quarter, or by 0.04 × 10²¹ V/m² where it is small.", "The remaining notes are on the crystal's structure and ground state.", "Learned potentials relaxed some other structures of this formula and put them higher, and DFT didn't calculate them, so one may still be lower."]}, "run_times": {"this_property": ["r²SCAN single point with electric field gradients (4 atoms, 18,000 k-points): 95 s on 4 vCPUs (Intel Xeon).", "r²SCAN single point with electric field gradients on a coarser k-mesh as a check (4 atoms, 6,400 k-points): 29 s on 4 vCPUs (Intel Xeon).", "r²SCAN single point (4 atoms, 3,456 k-points): 17 s on 4 vCPUs (AMD EPYC).", "Together these used 9.4 vCPU-minutes."]}}